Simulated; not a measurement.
{"formula": "BaNi2Ge2", "space_group": "Cmcm", "property": "optical response and colour of a metal", "method": {"name": "r²SCAN", "program": "dft", "known_error": "In our tests on 21 metals, its reflectance near 633 nm missed the measured one by 4 percentage points in the median, but by 19 to 28 in copper, TiN and AuAl₂, and in an earlier test by 38 in VN."}, "notes": ["The spectrum is that of independent particles, without local fields or spin–orbit coupling. The free electrons' damping isn't calculated, but taken as 0.1 eV. The transitions between bands are smeared by 0.1 eV, and their lifetimes, which would smooth peaks and dips, are left out.", "A reflectance is a flat surface's at normal incidence, and the colour is that of its mirror reflection in daylight. They and ε are means over polarisations. The film is free-standing and has that mean ε, and the sunlight is AM1.5G. The sphere is far smaller than the wavelength, and a value for a range is a mean over photon energy.", "The lowest plasmon is taken as the first energy at which ε₁ rises through zero with an ε₂ under 2, or under 5 if that zero is sharp. The strongest peak of energy loss can lie far higher. Over 8 eV ε₁ often grazes zero, so the plasmon can be many eV wide, and another zero could have counted. Its energy hasn't been tested against measurement."], "structure": {"cell": {"a": 6.533, "b": 5.517, "c": 11.392}, "sites": [["Ba", "4c", 0, 0.2087, 0.25], ["Ni", "8e", 0.2033, 0, 0], ["Ge", "8f", 0, 0.306, 0.5741]], "relaxed_in": "r²SCAN", "starting_structure": "a calculated one from the Open Quantum Materials Database"}, "values": {"unscreened_plasma_energy_of_free_electrons_eV": 2.96, "least_unscreened_plasma_energy_over_polarisations_eV": 2.69, "polarisation_of_plasmon_and_onset": "along c", "lowest_plasmon_eV": 12.18, "interband_onset_eV": null, "reflectance_percent": {"450 nm": 42, "550 nm": 44, "633 nm": 48, "650 nm": 50}, "permittivity_at_633_nm": {"ε1": -2.2, "ε2": 12}, "interband_ε2": {"0.5 eV": 21, "0.75 eV": 20, "1 eV": 20, "1.25 eV": 27, "1.5 eV": 27, "2 eV": 11, "3 eV": 8.7, "5 eV": 6.5}, "plasmonic_quality_−ε1/ε2_at_633_nm": 0.18, "colour_CIELAB": {"L*": 72, "a*": 2, "b*": 3, "C*": 4}, "sunlight_absorbed_by_an_opaque_piece_percent": 50, "daylight_through_a_10_nm_film_percent": 38, "width_of_hyperbolic_range_eV": 0.0, "absorption_of_a_small_sphere_in_water_um2_per_um3": {"400 to 700 nm": 21, "700 to 1350 nm": 6.4}, "mean_interband_ε2_from_800_to_2500_nm": 23}, "ground_state": {"method": "r²SCAN", "program": "dft", "energy_above_hull_meV_per_atom": 0, "magnetic_order": "none"}, "notes_on_the_results": {"notes": ["The free electrons' plasma energy is 2.96 eV (2.7 along a, 2.9 along b and 3.2 along c). The plasmon is given for light polarised along c, where the crystal conducts best. That polarisation's ε₁ first rises through zero at 1.17 eV, but with an ε₂ of 11 that is too damped to count as a plasmon. The lowest zero that is sharp, or has little loss, is the plasmon at 12.18 eV.", "Up to 8 eV, the mean ε₂ of the transitions between bands has a local peak of 31 at 1.4 eV. For light polarised along c, the ε₂ of the transitions between bands is already over 1 at 0.3 eV, the lowest energy that is looked at, so no onset is given. A clear window, in which it stays under 1 just above the plasmon, is looked for only where the plasmon lies under 5 eV.", "At 633 nm, by axis, ε is −6.5 + 13i along a, −2.7 + 16i along b and 2.6 + 7.2i along c. Depending on the polarisation, it reflects 59% along a, 53% along b and 31% along c, a contrast of 28 points.", "The absorption of a small sphere of it in water has no strong, clear peak between 0.5 and 5 eV, but rises to 54 μm² per μm³ by 5 eV. The sphere's plasmon needs ε₁ near −3.5 and a small ε₂.", "From 1.41 eV to 4.52 eV, ε₁ is negative for one polarisation and positive for another, and that is the widest of several such stretches. But to count as hyperbolic it has to be larger in size than ε₂ in both, and no such range is 0.05 eV wide. Within that stretch it comes nearest at 2.01 eV, where ε is −5.4 + 12i along a, −1.7 + 15i along b and 3.1 + 7.0i along c.", "The remaining notes are on the crystal's structure and ground state.", "An estimate puts this formula's other structure higher. It rests on a stored DFT result in the DFT code's r²SCAN+rVV10, shifted by a fit to the scale of the DFT code's r²SCAN. Only the shift depends on a structure that a learned potential relaxed."]}, "run_times": {"this_property": ["r²SCAN single point with independent-particle optics (10 atoms, 300 k-points, 75-point k-mesh for the optics, 166 bands, k·p interpolation between the k-points): 2.8 min on 4 vCPUs (Intel Xeon)."]}}